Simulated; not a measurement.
{"formula": "Zr3TiCu2", "space_group": "P4mm", "property": "plasma frequency and Fermi velocity", "method": {"name": "r²SCAN", "program": "The DFT code and BoltzTraP2 26.3.1", "known_error": "In our tests on 28 metals, its plasma frequencies missed the measured ones by 13% in the median and were mostly too high, most of all in the magnets Fe and FeSn, at 1.7 and 2.6 times the measured."}, "notes": ["BoltzTraP2 interpolated the bands from 459 irreducible k-points. The sums over the Fermi surface are at 300 K, without spin–orbit coupling. The plasma frequency is Drude's, unscreened. All electrons are taken to have one mean free path λ, which isn't calculated. Correlations that make electrons heavier are left out."], "values": {"plasma_frequency_eV": 3.12, "rms_fermi_velocity_1e5_m_per_s": 3.54, "resistivity_times_mean_free_path_1e-16_ohm_m2": 19.3, "lowest_plasma_frequency_eV": 2.51, "highest_plasma_frequency_eV": 3.38, "resistivity_times_mean_free_path_along_best_axis_1e-16_ohm_m2": 15.9, "resistivity_times_mean_free_path_along_worst_axis_1e-16_ohm_m2": 33.6}, "structure": {"cell": {"a": 3.149, "c": 11.044}, "sites": [["Zr", "1a", 0, 0, 0], ["Zr", "1a", 0, 0, 0.3218], ["Zr", "1b", 0.5, 0.5, 0.5228], ["Ti", "1b", 0.5, 0.5, 0.8218], ["Cu", "1a", 0, 0, 0.6946], ["Cu", "1b", 0.5, 0.5, 0.1614]], "relaxed_in": "r²SCAN", "starting_structure": "a calculated one from the Materials Project"}, "ground_state": {"method": "r²SCAN", "program": "dft", "energy_above_hull_meV_per_atom": 15, "magnetic_order": "none"}, "notes_on_the_results": {"notes": ["The plasma frequency is 3.38 eV in the ab plane and 2.51 along c, with a root mean square of 3.12. On their own k-mesh, these sums have 0.54 states per eV and atom at the Fermi level.", "The resistivity times λ is 15.9 × 10⁻¹⁶ Ω m² in the ab plane and 33.6 along c, with a harmonic mean of 19.3."]}, "run_times": {"this_property": ["r²SCAN single point with band energies, 4 runs (6 atoms, 392 k-points): from 32 s (bands at 320 k-points) to 56 s (bands at 180 k-points) on 4 vCPUs, summing to 2.7 min.", "r²SCAN single point with band energies (6 atoms, 392 k-points, bands at 459 k-points): 12 s on 16 vCPUs (AMD EPYC).", "BoltzTraP2, band interpolation and Boltzmann transport, 3 runs (6 atoms, 6 bands): from 3 s (84 irreducible k-points) to 4 s (459 irreducible k-points) on 4 vCPUs (Intel Xeon), summing to 10 s.", "Together these used 15 vCPU-minutes."]}}